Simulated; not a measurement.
{"formula": "Tl2TiI2Br4", "space_group": "I4/mmm", "property": "refractive index and optical absorption", "method": {"name": "r²SCAN+rVV10 by independent particles, moved to HSE06's gap, without excitons, local fields, phonons or spin–orbit coupling", "program": "dft", "known_error": "In our tests on 54 crystals with direct gaps over 1.2 eV, it missed the refractive index measured below the gap by 3% on average, while Abbe numbers were about a quarter too high, and absorption near the edge was often only half the measured."}, "notes": ["If p, d or f levels of Tl and I form a band edge, spin–orbit coupling mixes them, which can brighten a weak or forbidden transition, though not one that parity forbids, and can shrink the spread between polarisations.", "The onsets share the error of HSE06's gap. We have no test on such crystals, and in our tests on other compounds of early transition metals HSE06 was usually wider than the measured gap, mostly an edge of absorption, by 0.4 to 1.0 eV.", "In our tests on five halides of Tl or Pb, HSE06's gap with the coupling was 0.4 to 1.0 eV narrower than the measured one.", "Coordinates of k are in the reciprocal axes of the conventional cell.", "The remaining notes are on the crystal's structure and ground state.", "The gap of a halide in r²SCAN+rVV10 is typically 25 to 35% too narrow, by our tests."], "caution": "Some of these results are doubtful; see the notes after them.", "structure": {"cell": {"a": 7.241, "c": 11.098}, "sites": [["Tl", "4d", 0, 0.5, 0.25], ["Ti", "2a", 0, 0, 0], ["I", "4e", 0, 0, 0.2509], ["Br", "8h", 0.2422, 0.2422, 0]], "relaxed_in": "r²SCAN+rVV10", "starting_structure": "a calculated one from the Alexandria database"}, "values": {"refractive_index_at_long_wavelengths": 2.42, "electronic_permittivity": 5.88, "refractive_index_at_589_nm": 2.86, "refractive_index_at_589_nm_by_polarisation": {"across c": 2.91, "along c": 2.77}, "birefringence_at_long_wavelengths": 0.072, "birefringence_at_589_nm": 0.14, "abbe_number": null, "onset_of_direct_absorption_at_1_per_μm_eV": 2.22, "onset_above_band_gap_eV": 0.3, "onset_of_direct_absorption_at_10_per_μm_eV": 2.46, "direct_absorption_at_589_nm_per_μm": 0.09, "efficiency_of_an_ideal_solar_cell_0.5_μm_thick_by_direct_absorption_percent": 16.0}, "ground_state": {"method": "r²SCAN+rVV10", "program": "dft", "energy_above_hull_meV_per_atom": 13, "magnetic_order": "none"}, "notes_on_the_results": {"notes": ["Every transition is moved up by 0.75 eV, which makes the least direct gap 2.09 eV, as in HSE06. The band gap in HSE06 is 1.92 eV, and without phonons nothing is absorbed between the two.", "The transition across r²SCAN+rVV10's least direct gap, at the zone-boundary point k = (0.5, 0.5, 0), is forbidden or nearly so: its Kane energy 2|p|²/m is under 0.01 eV. The first transition at that point whose mean Kane energy is 1 eV or more lies 0.63 eV higher.", "Some polarisation reaches 1 per μm at 2.20 eV, and at 2.36 eV all of them do, a spread of 0.16 eV. By axis, it is first reached at 2.20 eV across c and 2.36 eV along c.", "Up to 9 eV, the mean ε₂, smoothed by 0.1 eV, has peaks of 5.7 at 2.7 eV, 4.5 at 4.1 eV, 6.9 at 5.0 eV and 6.0 at 6.5 eV.", "Light of 589 nm lies above the direct gap, so the index there is the real part of a complex one, which we haven't tested and which can change fast with the wavelength. The mean index rises by 0.5558 from 656 to 486 nm, for an Abbe number of 3.4, which doesn't count, since the crystal absorbs at or near those wavelengths.", "Sunlight (AM1.5G) offers 16.5 mA/cm² above the band gap of 1.92 eV, of which a film 500 nm thick on a mirror, with no reflection at its front, absorbs 10.8 by direct transitions. With only the radiative loss of a perfect absorber with that gap, a film's efficiency would be 16.0%."]}, "run_times": {"this_property": ["HSE06 single point with band energies (9 atoms, 75 k-points, bands at 6 k-points): 29 s on 16 vCPUs (Intel Xeon).", "r²SCAN+rVV10 single point with independent-particle optics (9 atoms, 75 k-points, 106 bands, k·p interpolation between the k-points): 73 s on 4 vCPUs (Intel Xeon).", "r²SCAN+rVV10 single point with independent-particle optics (9 atoms, 75 k-points, 1 k-point for the optics, 21 empty bands): 32 s on 4 vCPUs (Intel Xeon).", "Together these used 15 vCPU-minutes."]}}